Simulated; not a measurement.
{"formula": "CaCoCuGe2", "space_group": "I-4m2", "property": "altermagnetism and spin splitting", "method": {"name": "r²SCAN", "program": "dft", "known_error": "Its classing of a given order agreed with a second analysis for all 137 antiferromagnets in our tests, so it is as sure as the calculated order and structure."}, "notes": ["In the calculated order, spins are opposed in all of the Co–Co pairs at 4.06 Å and in none at 5.75 Å. The real crystal's pattern can be another.", "The remaining notes are on the crystal's structure and ground state.", "r²SCAN puts the magnetic metals Cr, Fe and Co too low in energy beside many of their compounds, so one that has been made can seem unstable, most of all where that element is among its competing phases.", "r²SCAN can give a metal moments that are too large, or that the real one lacks, and can choose the wrong order."], "values": {"is_altermagnet": false, "largest_spin_moment_within_a_sphere_μB": 1.52}, "structure": {"cell": {"a": 4.063, "c": 10.227}, "sites": [["Ca", "2a", 0, 0, 0], ["Co", "2c", 0, 0.5, 0.25], ["Cu", "2d", 0, 0.5, 0.75], ["Ge", "4e", 0, 0, 0.3741]], "relaxed_in": "r²SCAN", "starting_structure": "a calculated one from the Alexandria database"}, "ground_state": {"method": "r²SCAN", "program": "dft", "energy_above_hull_meV_per_atom": 24, "magnetic_order": "antiferromagnetic"}, "notes_on_the_results": {"notes": ["It isn't an altermagnet, since a translation takes one spin's atoms to the other's, which makes the two spins' bands the same at every k-point. None of the orders that were searched is one."]}}